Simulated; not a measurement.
{"formula": "LaCrSeO6", "space_group": "P-31c", "property": "band gap", "method": {"name": "HSE06, without phonons or spin–orbit coupling", "program": "dft", "known_error": "In our tests on 44 magnetic insulators of 3d metals, HSE06 missed the measured gap, mostly an edge of absorption, by 0.7 eV on average, and was usually too wide."}, "notes": ["Whether the gap is direct is judged in the zone of the magnetic cell, which is twice as large as the crystal's primitive cell and folds its bands.", "Excitations within a partly filled d shell can absorb light far below this gap.", "The remaining notes are on the crystal's structure and ground state.", "r²SCAN+U can choose the wrong magnetic order, or give one to a crystal that really has none."], "values": {"band_gap_eV": 3.87, "gap_type": "indirect", "least_direct_gap_eV": 3.9, "sizes_of_the_largest_moments_within_atomic_spheres_μB": {"Cr": 2.41}}, "structure": {"cell": {"a": 5.02, "c": 10.336}, "sites": [["La", "2b", 0, 0, 0], ["Cr", "2c", "1/3", "2/3", 0.25], ["Se", "2d", "2/3", "1/3", 0.25], ["O", "12i", 0.0246, 0.3871, 0.6498]], "relaxed_in": "r²SCAN+U (U = 1 eV on Cr)", "starting_structure": "a calculated one from the Open Quantum Materials Database"}, "ground_state": {"method": "r²SCAN+U", "program": "dft", "energy_above_hull_meV_per_atom": 52, "band_gap_eV": 2.52, "magnetic_order": "antiferromagnetic"}, "run_times": {"this_property": ["HSE06 single point with band energies (36 atoms, 15 k-points, bands at 5 k-points, spin-polarised): 19 min on 16 vCPUs (AMD EPYC)."]}}